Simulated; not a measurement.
{"property": "adsorption energy", "adsorbate": "HCl", "adsorbate_name": "hydrogen chloride", "adsorbate_formula": "HCl", "surface": "bare Nb(110)", "series": ["Adsorption of the hydrides of Si, P, S and Cl on bare Nb(110), changing the element", "Adsorption of the hydrogen halides on bare Nb(110), changing the halogen", "Adsorption of HCl on the close-packed faces of bare metals, changing the metal"], "definition": "The energy of the slab with one adsorbate, less those of the relaxed clean slab and the free adsorbate, so that a negative one means binding. It has no zero-point, thermal or spin–orbit term.", "method": "Plane-wave PAW DFT, with a dipole correction and Gaussian smearing of 0.2 eV, extrapolated to none. r²SCAN+rVV10 relaxed the slabs at a cutoff of 570 eV with a Γ-centred 3×3 mesh. rev-vdW-DF2, vdW-DF2 and RPBE each relaxed the lowest structure and its references again, with no search of its own (so a looser form may be lower in it) and with the slab scaled to its own lattice, at 510 eV (570 for vdW-DF2). The free adsorbate is in a box, at Γ with 0.01 eV of smearing. The DFT code's cutoffs are the middle of a smooth edge, and its single points have its search for lower electronic states. The slab's runs have no spin.", "slab": "The slab was cut from the bulk crystal, with 4 atomic layers. The lowest 2 are held at the bulk's places. Its cell has 64 Nb, and one adsorbate on one side, which is 0.81 per nm².", "search": "The learned potential PET-MAD with D3 and another learned potential proposed poses from 208 starts and 24 further moves. DFT took a few steps in 11 trials, and went on to relax 5. The search was for the whole molecule, and didn't look for its reactions, whose products may lie much lower. Starts were put in contact, so a barrier may lie between the gas and a structure here.", "known_errors": "Against 16 measured energies of NH₃ and small organic molecules on Cu, Ag, Au and Pt, r²SCAN+rVV10 failed our check. It missed them by 0.22 eV on average (31% of their mean), always binding too strongly, and changes between like cases by 0.22 eV (42%). The other methods' errors in the energies were 11% in rev-vdW-DF2, 34% in vdW-DF2 and 55% in RPBE (4 cases). None of those adsorbates had Cl. Against the RPA on its own structures, on Cu, Ru, Mo and TiN, r²SCAN+rVV10 bound molecules more strongly by 0.42 eV on average (44%, in 38 cases), and atoms and radicals by 0.45 eV (12%, in 17). rev-vdW-DF2 did so by 21% and 13%. In 70 random cases, two searches that were at least as thorough as this one differed by over 0.05 eV in five (by up to 1.2 eV, or about 50%), and in a sixth only one of them found a minimum with the molecule whole. So a lower structure is missed in a few per cent or more. In 25 cases, 1.3 to 2 times the area moved the energy by 0.02 eV on average (1%), and 0.19 at most. On ten metallic faces two more held layers moved CO's and O's energies by 0.06 eV on average (2%), and by 0.13 at most.", "adsorption_energy_eV": {"r²SCAN+rVV10": -0.36, "rev-vdW-DF2": -0.29, "vdW-DF2": -0.17, "RPBE": -0.06}, "agreement": "The 4 functionals agree on the sign. They span 0.30 eV, or 83% of r²SCAN+rVV10's value.", "lower_product_from_another_start": {"about": "So in r²SCAN+rVV10 the whole adsorbate is at best metastable. The barrier to this wasn't calculated and may be high, and other products may lie lower.", "binding": "It is split into Cl (bonded to the surface's Nb) and H (bonded to the surface's Nb). Within the adsorbate 1 Cl–H bond opened.", "energy_from_the_same_zero_eV": {"r²SCAN+rVV10": -3.89, "rev-vdW-DF2": -3.47, "vdW-DF2": -3.17, "RPBE": -2.92}}, "in_r²SCAN+rVV10": {"geometry": {"about": "A bond here is a distance within 0.4 Å of the sum of two covalent radii, or 0.3 Å with H.", "binding": "Its Cl is bonded to 1 Nb of the surface.", "bonds_to_the_surface": {"adsorbate Cl to surface Nb": {"ang": [2.75], "bond_index_ICOBI": [0.23]}}, "height_of_its_lowest_Cl_over_the_outermost_Nb_ang": 2.89, "its_most_changed_bonds_free_and_adsorbed_ang": {"Cl–H": [[1.278, 1.295]]}, "largest_move_in_the_slab_but_for_H_ang": {"Nb": 0.15}, "shortest_distance_to_its_periodic_images_ang": 10.72}, "parts_of_the_energy_eV": {"straining_the_slab": 0.07, "straining_the_adsorbate": 0.0, "joining_the_two_in_those_shapes": -0.43}, "rVV10's_term_within_the_whole_eV": -0.15, "bader_charges_e": {"net_on_the_adsorbate's_atoms": -0.04, "at_its_closest_bonds_before_and_after": {"adsorbate Cl": [-0.29, -0.36], "surface Nb": [-0.11, 0.08]}}, "dipole_of_the_free_adsorbate_debye": 1.12, "work_function_clean_and_covered_eV": [4.67, 4.28], "d_band_centre_of_the_clean_site_from_the_fermi_level_eV": {"Nb": 0.98}, "vibrations": {"about": "Harmonic and unscaled. The slab is fixed but for atoms bonded to the adsorbate (unless 6.5 or more times as heavy as their partner), so some modes are partly the slab's. The zero-point change is with all of it fixed. The adsorbed list has only modes with over 12% of their kinetic energy on the adsorbate. Modes against the surface are rough, and those under 100 cm⁻¹ aren't listed.", "free_per_cm": [2974], "adsorbed_per_cm": [2748, 224, 154, 138, 104], "change_of_zero_point_energy_on_adsorption_eV": 0.02}, "structure": {"about": "In Å, from the slab's nearest atom, with z along the outward normal.", "cell_ang": [[11.411, 0.0, 0.0], [-3.804, 10.758, 0.0], [0.0, 0.0, 24.0]], "adsorbate": ["Cl 0.04 0.04 2.75", "H -0.70 -1.00 2.92"], "nearest_atoms_of_the_slab": ["Nb 0.00 0.00 0.00", "Nb -1.90 -2.69 -0.18", "Nb 0.95 -2.71 -0.16", "Nb -2.87 0.00 -0.16", "Nb 2.87 -0.01 -0.15", "Nb -0.96 2.70 -0.15", "Nb 1.89 2.68 -0.17", "Nb -0.95 -1.35 -2.37", "Nb 0.94 1.33 -2.37", "Nb -0.96 -5.38 -0.15"]}}, "as_the_other_functionals_relaxed_it": {"rev-vdW-DF2": {"lattice_longer_by_percent": 0.0, "bond_from_its_Cl_to_Nb_ang": 2.77}, "vdW-DF2": {"lattice_longer_by_percent": 2.6, "binding": "Its Cl is near enough to the surface's Nb for a long or partial bond.", "distance_from_its_Cl_to_Nb_ang": 3.13}, "RPBE": {"lattice_longer_by_percent": 1.1, "binding": "No atom of it is within bonding distance of the surface, and it has no ordinary hydrogen bond.", "distance_from_its_H_to_Nb_ang": 3.24}}, "orbital_levels_from_the_vacuum_eV": {"about": "An empty level within 1.2 eV of the vacuum is left out.", "r²SCAN+rVV10": {"free_adsorbate": {"highest_filled": -8.34}}}, "runs_below": "They are those on the slab with its adsorbate, and any that ran out of memory. The references' had like inputs, and are left out with their warnings. The first steps were stopped after six on purpose, which the DFT code can call a failure.", "run_times": ["relaxations with a learned potential, and not DFT (66 atoms): 13 s on one shared H100.", "search for poses with the learned potential PET-MAD-S 1.6.0 and D3 (66 atoms): 217 s on 16 vCPUs (Intel Xeon).", "r²SCAN+rVV10 first steps from several poses in the DFT code, 4 runs (66 atoms): 475 to 1,705 s each on 8 vCPUs (AMD EPYC).", "r²SCAN+rVV10 relaxation, 4 runs (66 atoms): 359 to 1,497 s each on 8 vCPUs (AMD EPYC).", "r²SCAN+rVV10 forces at displaced structures, for vibrations, in the DFT code (66 atoms): 2,614 s on 8 vCPUs (AMD EPYC).", "run in the DFT code that needed more memory: 566 s on 8 vCPUs (AMD EPYC).", "r²SCAN+rVV10 single point (66 atoms): 483 s on 16 vCPUs (AMD EPYC).", "r²SCAN+rVV10 single point (66 atoms): 454 s on 8 vCPUs (AMD EPYC).", "rev-vdW-DF2 relaxation, 2 runs (66 atoms): 187 to 233 s each on 8 vCPUs (AMD EPYC).", "rev-vdW-DF2 single point, 2 runs (66 atoms): 129 to 142 s each on 8 vCPUs (AMD EPYC).", "vdW-DF2 relaxation, 2 runs (66 atoms): 429 to 1,146 s each on 8 vCPUs (AMD EPYC).", "vdW-DF2 single point, 2 runs (66 atoms): 196 to 220 s each on 8 vCPUs (AMD EPYC, Intel Xeon).", "RPBE relaxation, 2 runs (66 atoms): 224 to 740 s each on 8 vCPUs (AMD EPYC).", "RPBE single point, 2 runs (66 atoms): 103 to 107 s each on 8 vCPUs (AMD EPYC)."]}